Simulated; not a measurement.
{"formula": "BaPdIn2Sn", "space_group": "I4mm", "property": "Bader charges", "method": {"name": "r²SCAN, with Bader's analysis of the density", "program": "our DFT code", "known_error": "In our tests on over 100 crystals, our DFT code's and VASP's mean charges of an element differed by 0.01 e in the median, and by about 0.3 e at most, in perchlorates, where our DFT code's match a calculation with all the electrons."}, "notes": ["A Bader charge is not an oxidation state: in a salt it's usually smaller, and in an alloy it also counts how the atoms share the space.", "Our own script averages the atoms' charges, and gives any maximum of the density on a bond between two like atoms of a non-metal or metalloid to those atoms.", "Electrons between the atoms, as in an electride, count as an atom's unless the density has a maximum there.", "The values leave out spin–orbit coupling."], "structure": {"cell": {"a": 4.792, "c": 11.825}, "sites": [["Ba", "2a", 0, 0, 0], ["Pd", "2a", 0, 0, 0.366], ["In", "4b", 0, 0.5, 0.2578], ["Sn", "2a", 0, 0, 0.5929]], "relaxed_in": "r²SCAN", "starting_structure": "a calculated one from the Open Quantum Materials Database"}, "values": {"mean_charges_e": {"Ba": 1.26, "Pd": -0.93, "In": 0.13, "Sn": -0.58}, "mean_basin_volumes_Å3": {"Ba": 27.8, "Pd": 25.4, "In": 25.2, "Sn": 32.1}}, "ground_state": {"method": "r²SCAN", "program": "our DFT code", "energy_above_hull_meV_per_atom": 0, "magnetic_order": "none"}, "run_times": {"this_property": ["Our DFT code, r²SCAN single point with Bader charges (5 atoms, 864 k-points): 19 s on 4 vCPUs (AMD EPYC)."]}}